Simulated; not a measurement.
{"formula": "C14H14N4O2", "space_group": "P-1", "property": "band gap", "method": {"name": "HSE06, without phonons or spin–orbit coupling, but for the values that name the coupling", "program": "dft", "known_error": "In our tests on crystals of molecules or rare-gas atoms, HSE06's gap was 2 to 4.6 eV narrower than our G₀W₀'s and 3.8 narrower than one measured band gap, though 0.3 above one edge of absorption."}, "notes": ["Coordinates of k are in the reciprocal axes of the conventional cell."], "structure": {"cell": {"a": 7.417, "b": 8.366, "c": 10.106, "alpha": 76.84, "beta": 89.38, "gamma": 81.74}, "sites": [["C", "2i", -0.0017, 0.172, 0.1326], ["C", "2i", 0.04, 0.3233, 0.9077], ["C", "2i", 0.1046, 0.6533, 0.3248], ["C", "2i", 0.1845, 0.391, 0.9493], ["C", "2i", 0.1896, 0.1944, 0.3184], ["C", "2i", 0.2221, 0.8352, 0.0435], ["C", "2i", 0.2392, 0.3568, 0.0891], ["C", "2i", 0.241, 0.4934, 0.8302], ["C", "2i", 0.2901, 0.9181, 0.4772], ["C", "2i", 0.3119, 0.0303, 0.3552], ["C", "2i", 0.4044, 0.7671, 0.5117], ["C", "2i", 0.4524, 0.991, 0.2701], ["C", "2i", 0.4336, 0.1597, 0.6956], ["C", "2i", 0.4584, 0.2732, 0.5751], ["H", "2i", 0.0834, 0.5732, 0.4229], ["H", "2i", 0.0712, 0.7824, 0.3313], ["H", "2i", 0.0646, 0.1916, 0.3758], ["H", "2i", 0.1848, 0.949, 0.5464], ["H", "2i", 0.2009, 0.8828, 0.1346], ["H", "2i", 0.2463, 0.6273, 0.2971], ["H", "2i", 0.2597, 0.2924, 0.3388], ["H", "2i", 0.2547, 0.9327, 0.9598], ["H", "2i", 0.3325, 0.7306, 0.0615], ["H", "2i", 0.3515, 0.5663, 0.8202], ["H", "2i", 0.3243, 0.1875, 0.7624], ["H", "2i", 0.3854, 0.6803, 0.6063], ["H", "2i", 0.3705, 0.3916, 0.5498], ["H", "2i", 0.4742, 0.0799, 0.177], ["O", "2i", 0.0768, 0.9276, 0.7859], ["O", "2i", 0.3583, 0.4165, 0.1366], ["N", "2i", 0.0164, 0.3841, 0.7726], ["N", "2i", 0.0547, 0.7822, 0.0043], ["N", "2i", 0.1405, 0.2433, 0.1732], ["N", "2i", 0.1408, 0.489, 0.7243]], "relaxed_in": "r²SCAN+rVV10", "starting_structure": "a measured one from the Crystallography Open Database"}, "values": {"band_gap_eV": 4.84, "gap_type": "direct", "valence_top_at": "zone-boundary point k = (0, 0.5, 0)", "conduction_bottom_at": "zone-boundary point k = (0, 0.5, 0)", "least_direct_gap_eV": 4.84, "band_gap_with_spin_orbit_eV": 4.84}, "ground_state": {"method": "r²SCAN+rVV10", "program": "dft", "energy_above_hull_meV_per_atom": 200, "band_gap_eV": 4.0, "magnetic_order": "none"}, "notes_on_the_results": {"notes": ["Spin–orbit coupling doesn't change the gap in r²SCAN on this structure, and so is taken not to change HSE06's.", "The remaining notes are on the crystal's structure and ground state.", "Its volume ends 7% smaller and its cell's b ends 6% shorter than in the measured structure from which it began. The calculation leaves out thermal and zero-point expansion."]}, "run_times": {"this_property": ["HSE06 single point with band energies (68 atoms, 12 k-points, bands at 6 k-points): 36 s on 32 vCPUs (Intel Xeon).", "r²SCAN single point, 2 runs (68 atoms): 5 s (18 k-points) and 13 s (72 k-points) on 16 vCPUs (AMD EPYC).", "r²SCAN single point with band energies, 2 runs (68 atoms, 18 k-points): 20 s (bands at 79 k-points) and 40 s (bands at 37 k-points) on 16 vCPUs.", "r²SCAN+SOC single point with band energies (68 atoms, 18 k-points, with a search for the band edges over many further k-points): 17 s on 16 vCPUs (AMD EPYC).", "Together these used 45 vCPU-minutes.", "Of these, the runs added for a study of the band edges with spin–orbit coupling (methods run: r²SCAN, r²SCAN+SOC) used 25 vCPU-minutes.", "A calculation may also rest on runs that weren't added for it."]}}